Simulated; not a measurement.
{"formula": "BaSrRu2Ge2", "space_group": "P4mm", "property": "orbital make-up of the electronic states", "method": {"name": "r²SCAN, with Löwdin's projections of the states", "program": "our DFT code", "known_error": "In our tests on 61 crystals, our DFT code and VASP agreed within 0.05 eV on a centre and 1 point on a share nine times in ten, but another choice of orbitals often changes a share by 10 to 60% of itself, and typically moves a centre by 0.1 eV, or by 0.3 for an early metal's d and 0.7 for a metal's p."}, "notes": ["Our DFT code projects the states on free atoms' orbitals, made orthogonal by Löwdin's method, and our own script averages over energy, so counts and shares are approximate.", "A shell's centre is the mean energy of the middle 80% of its filled states, over all its element's atoms, and its marks are the means around their 10% and 90% points. Its count includes its share of the bonds, so a formally empty shell has one too.", "Energies are from the Fermi level, and states are counted down to −12 eV, or −17 for Ba 5p, Ge 4s and Ge 4p. A shell may have gaps between its marks, so its centre is a mean and needn't be a level. Weight in a distant band can pull a mark far out, and the centre too.", "Densities of states are of both spins, and are converged to about 5%, except beside narrow peaks and in dips. Those at the Fermi level are averaged over about 0.1 eV, so beside a steep edge they take in its tail.", "The rest of the states lies in shells that aren't named, such as most elements' outer s, or in no orbital, as between the atoms. Most metals' empty p shells aren't projected on, so their neighbours' counts and shares take in part of that weight.", "The empty d shells of Ba and Sr are projected on for the shares, and not for the counts.", "The d shells of Ba and Sr are wide enough to take in part of the neighbours' states, so their weight at the Fermi level can be too high.", "These states are calculated without spin–orbit coupling, which would split Ba 5p."], "structure": {"cell": {"a": 4.404, "c": 7.751}, "sites": [["Ba", "1a", 0, 0, 0], ["Sr", "1b", 0.5, 0.5, 0.394], ["Ru", "2c", 0.5, 0, 0.6826], ["Ge", "1a", 0, 0, 0.5362], ["Ge", "1b", 0.5, 0.5, 0.8321]], "relaxed_in": "r²SCAN", "starting_structure": "a calculated one from the Open Quantum Materials Database"}, "values": {"filled_shells": {"Ba 5p": {"electrons_per_atom": 5.9, "centre_eV": -13.88, "lower_mark_eV": -14.1, "upper_mark_eV": -13.3}, "Ru 4d": {"electrons_per_atom": 7.7, "centre_eV": -2.06, "lower_mark_eV": -4.2, "upper_mark_eV": -0.7}, "Ge 4s": {"electrons_per_atom": 1.5, "centre_eV": -8.84, "lower_mark_eV": -9.5, "upper_mark_eV": -5.4}, "Ge 4p": {"electrons_per_atom": 3.1, "centre_eV": -2.9, "lower_mark_eV": -4.4, "upper_mark_eV": -0.9}}, "states_at_the_fermi_level_per_eV_per_atom": 0.38, "mean_states_per_eV_per_atom_in_ranges_from_the_fermi_level": {"−1.5 to 0 eV": 0.95, "−0.3 to 0 eV": 0.35, "0 to 0.3 eV": 0.39, "0 to 1.5 eV": 0.62}, "shares_at_the_fermi_level_percent": {"Ru 4d": 35, "Ba 5d": 24, "Ge 4p": 17, "Sr 4d": 10, "Ge 4s": 1, "the rest": 12}, "states_at_the_fermi_level_per_eV_per_atom_of_its_element": {"Ba 5d": 0.55, "Sr 4d": 0.23, "Ru 4d": 0.4, "Ge 4s": 0.015, "Ge 4p": 0.19}}, "ground_state": {"method": "r²SCAN", "program": "our DFT code", "energy_above_hull_meV_per_atom": 10, "magnetic_order": "none"}, "notes_on_the_results": {"notes": ["Within 1.5 eV of the Fermi level the density of states, per eV and atom and averaged over about 0.1 eV, is highest (1.95) at −0.80 eV. It stays above half of that from −0.97 to −0.63 eV. Within 1.5 eV of the Fermi level it is lowest (0.32) at −0.10 eV."]}, "run_times": {"this_property": ["Our DFT code, r²SCAN single point with density of states, 2 runs (6 atoms, 320 k-points, 2,025-point k-mesh for the density of states): 65 to 67 s each on 4 vCPUs (AMD EPYC).", "Of these, the runs added for the analysis of the shells (methods run: r²SCAN) used 4.5 vCPU-minutes.", "Of these, the runs added for the analysis of the Fermi level (methods run: r²SCAN) used 4.3 vCPU-minutes.", "A calculation may also rest on runs that weren't added for it."]}}